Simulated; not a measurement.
{"material": "LaC₂ on Si(110)", "family": "metallic compounds on silicon and germanium", "design": {"semiconductor": "Si", "face": "(110)", "contact": "LaC2"}, "name": "LaC₂ on Si(110)", "semiconductor": "Si", "semiconductor_face": "(110)", "contact": "LaC2", "contact_structure": "relaxed from COD 4124622", "contact_space_group": "I4/mmm", "spin": "none, so any magnetic order is left out", "terminating_element": null, "segregated_element": null, "method": "Periodic cells of alternating semiconductor and contact, each with two interfaces and its own orientation of the contact, which takes the strain. The learned potential PET-MAD chose each cell's endings and arrangement. Our DFT code then relaxed all but the semiconductor's middle in r²SCAN (PAW, 480 eV). A barrier joins r²SCAN's Fermi level to the bulk's HSE06 band edges through the electrostatic potential in that middle, with spin–orbit coupling in the valence edge. It and the interface energy are means of the cell's two interfaces. The interface energy is against the bulk semiconductor and the strained contact, whose strain energy is the learned potential's, at the chemical potentials given, which are in the middle of any range that is left free, and against the pure element for any added atoms. That with no reservoir has each cell at the potentials that favour it least, of those that the two crystals allow. A relaxation has settled once its forces are under 0.12 eV/Å and the next step promises under 0.03 eV, or once they are under 0.35 eV/Å and two steps have gained under 0.03 eV.", "check_against_measurements": {"summary": "This method failed its comparison with measurements on such contacts. Against published barriers of 12 compound contacts on Si and Ge, half of them sputtered nitrides and most with one reading, it was 0.30 eV off (root mean square). The difference between two contacts was 0.36 eV off, which is worse than the 0.26 eV of predicting none, and had the right sign in only 7 of 18 pairs that differ by 0.2 eV or more. Three of the nitrides, including the worst miss, had an amorphous layer at the interface, which the calculation lacks, but it fails without them too. SiGe and interface energies are unchecked. So these values are this method's, and aren't known to be a real contact's.", "properties": {}}, "notes": ["every interface is clean and at 0 K; the search lets the outer 3 to 4 Å of each crystal mix, which for a reactive metal can take up most or all of the contact, as that may be only 11 Å thick", "the search is short and can miss the lowest arrangement, and the barriers have no image lowering or band bending", "the k-mesh is shifted to leave out the zone's centre, so states at a band's very edge aren't sampled; a negative barrier means that the Fermi level lies in the band, and its size is rough", "VASP supplied the band edges' small steps from the k-mesh to the true extrema, and the spin–orbit shift"], "caution": "Some of these results are doubtful; see the notes after them.", "electron_barrier_eV": 0.5, "hole_barrier_eV": 0.62, "hse06_band_gap_eV": 1.12, "interface_energy_J_per_m2": 0.71, "interface_energy_with_no_reservoir_J_per_m2": 0.94, "values_are": "means over the cells", "cells_without_a_result": 0, "barrier_standard_error_eV": 0.14, "barrier_standard_error_is": "from the 0.14 eV by which such a contact's cells usually scatter", "chemical_potentials_against_the_elements_eV": {"Si": 0.0, "La": -0.6, "C": -0.3}, "cells": [{"contact_face": "(001)", "contact_strains_percent": [3.2, -2.7], "area_angstrom2": 62.8, "formula": "C28La17Si76", "electron_barrier_eV": 0.5, "hole_barrier_eV": 0.62, "interface_energy_J_per_m2": 0.71, "rough_electron_barriers_at_the_semiconductors_upper_and_lower_faces_from_the_field_in_its_middle_eV": [0.56, 0.45], "k_mesh": [6, 2, 1], "largest_force_eV_per_angstrom": 0.278, "relaxation_settled": true, "thickest_mixed_layer_angstrom": 1.8, "contact_atoms": 45, "contact_atoms_over_3.6_angstrom_from_the_semiconductors": 24, "structure_from_the_learned_potential": {"lattice_angstrom": [[0.0, 5.44, 0.0], [-11.539, 0.0, 0.0], [-0.096, -0.186, 37.234]], "species": ["C", "C", "C", "La", "La", "La", "La", "C", "C", "C", "Si", "Si", "Si", "Si", "Si", "Si", "Si", "Si", "Si", "Si", "Si", "Si", "Si", "Si", "Si", "Si", "Si", "Si", "Si", "Si", "Si", "Si", "Si", "Si", "Si", "Si", "Si", "Si", "Si", "Si", "Si", "Si", "Si", "Si", "Si", "Si", "Si", "Si", "Si", "Si", "Si", "Si", "Si", "Si", "Si", "Si", "Si", "Si", "Si", "Si", "Si", "Si", "Si", "Si", "Si", "Si", "Si", "Si", "Si", "Si", "Si", "Si", "Si", "Si", "Si", "Si", "Si", "Si", "Si", "Si", "Si", "La", "Si", "Si", "Si", "Si", "C", "Si", "C", "C", "C", "La", "La", "La", "La", "C", "C", "C", "C", "C", "C", "La", "La", "La", "La", "C", "C", "C", "C", "C", "C", "C", "C", "La", "La", "La", "La", "C", "C", "C", "C"], "cartesian_positions_angstrom": [[-2.445, 2.049, -14.295], [-8.207, 1.989, -14.137], [-5.03, 4.696, -13.811], [-11.142, 1.824, -13.698], [-5.304, 2.093, -13.561], [-2.446, 4.788, -13.656], [-8.268, 4.711, -13.502], [-11.035, 4.676, -13.571], [-2.263, 2.116, -13.004], [-8.486, 1.975, -12.87], [-5.367, 4.907, -12.034], [-11.159, 4.164, -11.822], [-1.68, 2.819, -11.448], [-9.055, 2.692, -11.294], [-6.847, 3.524, -10.764], [-4.028, 0.118, -9.95], [-11.487, 5.385, -9.762], [-1.928, 1.292, -9.716], [-9.496, 1.198, -9.555], [-5.874, 1.606, -9.549], [-7.505, 5.358, -9.4], [-3.863, 4.173, -7.87], [0.015, 4.029, -7.8], [-1.96, 2.711, -7.797], [-9.582, 2.677, -7.688], [-5.736, 2.78, -7.561], [-7.678, 4.066, -7.494], [-1.923, 1.387, -5.813], [-9.646, 1.35, -5.754], [-5.724, 1.34, -5.731], [-0.018, -0.032, -5.829], [-7.699, 0.055, -5.684], [-3.81, -0.018, -5.825], [0.0, 4.08, -3.846], [-7.693, 4.08, -3.846], [-3.846, 4.08, -3.846], [-9.616, 2.72, -3.846], [-5.77, 2.72, -3.846], [-1.923, 2.72, -3.846], [-9.616, 1.36, -1.923], [-5.77, 1.36, -1.923], [-1.923, 1.36, -1.923], [-7.693, 0.0, -1.923], [-3.846, 0.0, -1.923], [0.0, 0.0, -1.923], [-7.693, 4.08, 0.0], [-3.846, 4.08, 0.0], [0.0, 4.08, 0.0], [-5.77, 2.72, 0.0], [-1.923, 2.72, 0.0], [-9.616, 2.72, 0.0], [-5.77, 1.36, 1.923], [-1.923, 1.36, 1.923], [-9.616, 1.36, 1.923], [-3.846, 0.0, 1.923], [0.0, 0.0, 1.923], [-7.693, 0.0, 1.923], [-3.846, 4.08, 3.846], [0.0, 4.08, 3.846], [-7.693, 4.08, 3.846], [-1.923, 2.72, 3.846], [-9.616, 2.72, 3.846], [-5.77, 2.72, 3.846], [-1.937, 1.36, 5.792], [-9.615, 1.347, 5.754], [-5.769, 1.373, 5.785], [-0.018, -0.004, 5.755], [-7.679, 0.014, 5.772], [-3.859, -0.006, 5.781], [-11.549, 4.037, 7.642], [-9.576, 2.761, 7.622], [-3.87, 4.064, 7.705], [-7.683, 4.117, 7.713], [-1.957, 2.683, 7.764], [-5.798, 2.711, 7.741], [0.055, 0.205, 9.297], [-9.587, 1.437, 9.534], [-3.841, 0.02, 9.598], [-5.808, 1.32, 9.676], [-7.749, 5.418, 9.696], [-1.927, 1.402, 9.764], [-1.234, 3.999, 11.207], [-9.969, 2.771, 11.38], [-4.122, 4.067, 11.489], [-7.981, 3.976, 11.63], [-5.92, 2.621, 11.642], [-3.218, 4.388, 13.002], [-11.246, 1.705, 13.024], [-5.598, 1.821, 13.244], [-8.185, 4.569, 13.329], [-2.175, 4.466, 13.831], [-2.765, 1.717, 13.727], [-8.228, 1.804, 14.026], [-5.58, 4.553, 14.201], [-11.047, 4.459, 14.217], [-5.456, 1.842, 14.569], [-8.266, 4.526, 14.644], [-11.172, 4.501, 16.708], [-8.324, 1.8, 16.594], [-5.339, 4.53, 16.742], [-2.508, 1.77, 16.348], [-2.429, 4.504, 17.124], [-11.144, 1.78, 17.247], [-8.291, 4.518, 17.254], [-5.368, 1.805, 17.18], [-11.137, 4.495, 18.002], [-8.265, 1.797, 17.877], [-5.348, 4.523, 18.024], [-2.478, 1.79, 17.637], [-2.47, 4.51, 19.7], [-11.156, 1.769, 19.736], [-8.254, 4.512, 19.887], [-5.363, 1.805, 19.829], [-5.347, 4.533, 20.668], [-2.489, 1.8, 20.343], [-11.143, 4.479, 20.564], [-8.258, 1.791, 20.492], [-2.469, 4.532, 20.985], [-11.163, 1.752, 21.023], [-8.267, 4.509, 21.168], [-5.425, 1.826, 21.108]]}, "structure_relaxed_in_r2scan": {"lattice_angstrom": [[0.0, 5.44, 0.0], [-11.539, 0.0, 0.0], [-0.092, -0.158, 37.331]], "species": ["C", "C", "C", "La", "La", "La", "La", "C", "C", "C", "Si", "Si", "Si", "Si", "Si", "Si", "Si", "Si", "Si", "Si", "Si", "Si", "Si", "Si", "Si", "Si", "Si", "Si", "Si", "Si", "Si", "Si", "Si", "Si", "Si", "Si", "Si", "Si", "Si", "Si", "Si", "Si", "Si", "Si", "Si", "Si", "Si", "Si", "Si", "Si", "Si", "Si", "Si", "Si", "Si", "Si", "Si", "Si", "Si", "Si", "Si", "Si", "Si", "Si", "Si", "Si", "Si", "Si", "Si", "Si", "Si", "Si", "Si", "Si", "Si", "Si", "Si", "Si", "Si", "Si", "Si", "La", "Si", "Si", "Si", "Si", "C", "Si", "C", "C", "C", "La", "La", "La", "La", "C", "C", "C", "C", "C", "C", "La", "La", "La", "La", "C", "C", "C", "C", "C", "C", "C", "C", "La", "La", "La", "La", "C", "C", "C", "C"], "cartesian_positions_angstrom": [[-2.476, 2.078, -14.306], [-8.278, 2.014, -14.172], [-5.04, 4.723, -13.83], [-11.204, 1.86, -13.774], [-5.4, 2.101, -13.623], [-2.51, 4.814, -13.729], [-8.366, 4.746, -13.546], [-11.027, 4.746, -13.537], [-2.333, 2.133, -13.013], [-8.573, 2.0, -12.913], [-5.42, 4.951, -12.056], [-11.188, 4.184, -11.812], [-1.739, 2.839, -11.441], [-9.069, 2.722, -11.292], [-6.835, 3.506, -10.764], [-4.051, 0.109, -9.954], [-11.51, 5.392, -9.751], [-1.955, 1.288, -9.72], [-9.514, 1.205, -9.564], [-5.888, 1.602, -9.558], [-7.52, 5.361, -9.42], [-3.875, 4.175, -7.868], [0.003, 4.021, -7.797], [-1.978, 2.709, -7.799], [-9.586, 2.679, -7.69], [-5.748, 2.775, -7.564], [-7.685, 4.073, -7.503], [-1.932, 1.389, -5.816], [-9.656, 1.35, -5.757], [-5.728, 1.342, -5.73], [-0.028, -0.035, -5.831], [-7.705, 0.056, -5.687], [-3.816, -0.019, -5.823], [0.0, 4.08, -3.846], [-7.693, 4.08, -3.846], [-3.846, 4.08, -3.846], [-9.616, 2.72, -3.846], [-5.77, 2.72, -3.846], [-1.923, 2.72, -3.846], [-9.616, 1.36, -1.923], [-5.77, 1.36, -1.923], [-1.923, 1.36, -1.923], [-7.693, 0.0, -1.923], [-3.846, 0.0, -1.923], [0.0, 0.0, -1.923], [-7.693, 4.08, 0.0], [-3.846, 4.08, 0.0], [0.0, 4.08, 0.0], [-5.77, 2.72, 0.0], [-1.923, 2.72, 0.0], [-9.616, 2.72, 0.0], [-5.77, 1.36, 1.923], [-1.923, 1.36, 1.923], [-9.616, 1.36, 1.923], [-3.846, 0.0, 1.923], [0.0, 0.0, 1.923], [-7.693, 0.0, 1.923], [-3.846, 4.08, 3.846], [0.0, 4.08, 3.846], [-7.693, 4.08, 3.846], [-1.923, 2.72, 3.846], [-9.616, 2.72, 3.846], [-5.77, 2.72, 3.846], [-1.932, 1.358, 5.78], [-9.612, 1.347, 5.76], [-5.763, 1.372, 5.789], [-0.011, -0.007, 5.755], [-7.674, 0.012, 5.775], [-3.854, -0.005, 5.781], [-11.543, 4.051, 7.65], [-9.581, 2.748, 7.642], [-3.855, 4.069, 7.714], [-7.68, 4.1, 7.707], [-1.941, 2.681, 7.739], [-5.788, 2.716, 7.744], [0.073, 0.157, 9.374], [-9.573, 1.403, 9.544], [-3.801, 0.056, 9.605], [-5.794, 1.322, 9.683], [-7.726, 5.394, 9.694], [-1.889, 1.444, 9.761], [-1.172, 3.994, 11.323], [-9.973, 2.739, 11.395], [-4.092, 4.082, 11.478], [-7.993, 3.948, 11.621], [-5.897, 2.618, 11.681], [-3.229, 4.48, 13.011], [-11.222, 1.76, 13.126], [-5.626, 1.838, 13.325], [-8.15, 4.583, 13.346], [-2.323, 4.542, 13.987], [-2.75, 1.798, 13.838], [-8.219, 1.814, 14.083], [-5.533, 4.566, 14.292], [-11.13, 4.505, 14.318], [-5.439, 1.825, 14.639], [-8.296, 4.556, 14.643], [-11.177, 4.559, 16.754], [-8.319, 1.826, 16.624], [-5.409, 4.566, 16.807], [-2.52, 1.825, 16.422], [-2.422, 4.556, 17.193], [-11.161, 1.831, 17.349], [-8.332, 4.557, 17.284], [-5.34, 1.836, 17.242], [-11.136, 4.55, 18.066], [-8.286, 1.836, 17.911], [-5.366, 4.554, 18.094], [-2.466, 1.842, 17.72], [-2.487, 4.542, 19.742], [-11.161, 1.824, 19.788], [-8.248, 4.555, 19.94], [-5.361, 1.852, 19.894], [-5.342, 4.575, 20.739], [-2.513, 1.838, 20.377], [-11.17, 4.538, 20.535], [-8.28, 1.838, 20.538], [-2.502, 4.582, 21.034], [-11.185, 1.813, 21.083], [-8.284, 4.576, 21.222], [-5.501, 1.834, 21.173]]}}], "notes_on_the_results": {"notes": ["in its cell the two crystals have mixed, so the interface isn't abrupt: the barrier there is that of the mixed layer found, and not of the contact's own crystal and face, and the interface energy includes the heat of that reaction, as far as this thin cell and short search let it go", "the search could add or remove atoms at the chemical potentials given, as if from a reservoir, and the interface energy includes what that gained; had the two crystals been their only source, with pure elements left over, the same cells would give 0.94 J/m², or less if those elements reacted in turn"]}, "run_times": ["structure search with the learned potential PET-MAD (121 atoms): 642 s on 16 vCPUs (AMD EPYC).", "r²SCAN relaxation in our DFT code (121 atoms): 264 s on 16 vCPUs (Intel Xeon).", "r²SCAN single point in our DFT code (121 atoms): 329 s on 16 vCPUs (Intel Xeon)."]}